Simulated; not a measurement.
{"formula": "Y2CrVO8", "space_group": "F222", "property": "band gap and magnetic moments under pressure", "method": {"name": "r²SCAN+U (U = 1 eV on Cr and 1 eV on V), from cells of slightly less and more volume with the shape and atoms relaxed, at 0 K", "program": "dft", "known_error": "In our tests of r²SCAN on nine mostly stiff crystals without moments, the gap's dE/d ln V was on average 1.0 eV from the measured one and its dE/dP 7 meV per GPa, though a soft crystal's error per GPa can be many times that, and those tests say nothing of a magnet's slopes."}, "notes": ["The remaining notes are on the crystal's structure and ground state.", "r²SCAN+U can choose the wrong magnetic order, or give one to a crystal that really has none.", "With a U, an order of the d orbitals can distort a crystal far more than it really does."], "caution": "Some of these results are doubtful; see the notes after them.", "values": {"gap_slope_with_pressure_meV_per_GPa": 2.0, "gap_slope_with_log_volume_eV": -0.27, "least_direct_gap_slope_with_log_volume_eV": 0.03, "log_moment_slope_with_log_volume": 0.37, "hydrostatic_bulk_modulus_GPa": 135}, "structure": {"cell": {"a": 6.266, "b": 10.028, "c": 10.113}, "sites": [["Y", "4a", 0, 0, 0], ["Y", "4c", 0.25, 0.25, 0.25], ["Cr", "4b", 0, 0, 0.5], ["V", "4d", 0.25, 0.25, 0.75], ["O", "16k", 0.0752, 0.1568, 0.8407], ["O", "16k", 0.1731, 0.0953, 0.4125]], "relaxed_in": "r²SCAN+U (U = 1 eV on Cr and 1 eV on V)", "starting_structure": "a calculated one, made by putting other elements into a structure from the Materials Project or the Crystallography Open Database and relaxing it with the learned potential PET-OMat"}, "ground_state": {"method": "r²SCAN+U", "program": "dft", "energy_above_hull_meV_per_atom": 1, "band_gap_eV": 0.45, "magnetic_order": "ferromagnetic", "kind_of_order_is_decided_in_this_method": false}, "notes_on_the_results": {"notes": ["With 2% less and more volume (steps of 0.02 in ln V), and the shape and atoms relaxed, in the same magnetic order, the pressure changes by +2.85 and −2.56 GPa, which is a bulk modulus of 135 GPa. Each 1% of volume changes a by 0.20%, b by 0.45% and c by 0.35%.", "The r²SCAN+U gap changes by +6 meV when squeezed and by −5 meV when stretched, so dE/d ln V is −0.27 eV and dE/dP is 2.0 meV per GPa.", "The least direct gap changes by 0 meV when squeezed and by +1 meV when stretched, so its dE/d ln V is 0.03 eV and its dE/dP is −0.2 meV per GPa.", "The integral of the spin density's size, which is 0.11 μB per atom, changes by −0.72% when squeezed and by +0.74% when stretched, so d ln m/d ln V is 0.37. The net moment doesn't change.", "A slope of under 1 eV in the volume is within the method's error, so even its sign is unsure.", "The remaining notes are on the crystal's structure and ground state.", "The crystal's relaxation began in space group I-4m2 with 12 atoms in the primitive cell, and didn't keep that symmetry.", "The magnetic order is undecided, since the lowest states are too close to rank with confidence.", "The gap depends on the order: in r²SCAN+U and on the same k-points, another state, with opposed spins and no net moment, has a gap that is 0.15 eV wider.", "In our tests on oxides of tetravalent or pentavalent Cr, so narrow a gap in r²SCAN with a U was typically a quarter of HSE06's. So it may be several times too narrow, though the only one that we could set against measurement was too wide."]}, "run_times": {"this_property": ["r²SCAN+U relaxation in a fixed cell, 6 runs (12 atoms, 240 k-points, spin-polarised): from 15 s (1 step) to 68 s (4 steps) on 16 vCPUs (AMD EPYC), summing to 3.6 min.", "r²SCAN+U single point with band energies, 3 runs (12 atoms, 240 k-points, spin-polarised): from 19 s to 23 s (both of those: bands at 54 k-points) on 16 vCPUs (AMD EPYC), summing to 61 s.", "Together these used 73 vCPU-minutes."]}}